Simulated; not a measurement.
{"formula": "I", "space_group": "Cmce", "property": "permittivity and refractive index", "units": {}, "notes": ["The starting structure is a measured one from the Crystallography Open Database, with 4 atoms in the primitive cell.", "A method without structure_from relaxed the crystal itself. Its time sums all of its runs on this crystal, with any search of magnetic orders. A method with structure_from starts from that ground state, whose runs its time leaves out, and so does one with relaxed_again_from, which then relaxes the crystal by its own method. Runs on elements and free atoms, which many crystals share, are mostly left out too. Machines differ, so like runs' times can differ severalfold. K-points are counted before symmetry."], "notes_on_several_methods": [{"methods": ["B3LYP", "HSE06", "HSE06+D3", "PBE0"], "note": "The force constants come from a coarser k-mesh than usual, and are corrected by the change that r²SCAN shows between the two."}], "caution": "Some of these results are doubtful; see the notes after them.", "calculated": {"the local density approximation": [{"method": "LDA", "program": "dft", "structure_from": "LDA", "calculation": "the dielectric response", "qualified_as": {"refractive index": "of the electrons alone, at long wavelengths", "birefringence": "of the electrons alone, at long wavelengths; in size"}, "caution": "Some of these results are doubtful; see the notes after them.", "values": {"electronic permittivity": 20.2, "refractive index": 4.49, "birefringence": 4.23}, "details": {"electronic permittivity": "a mean over directions, with 3.84 along a, 18.4 along b and 38.3 along c of the calculated Cmce cell", "refractive index": "a mean over directions, with 1.96 along a, 4.29 along b and 6.19 along c of the calculated Cmce cell"}, "vCPU_hours": 0.42, "longest_run": "LDA DFPT Γ-point phonons, permittivity and Born charges with their ground state (4 atoms, 180 k-points, 400-point k-mesh for the field's response in a reduced basis): 3.0 min on 4 vCPUs (AMD EPYC)", "notes_on_the_results": {"notes": ["In LDA, whose gaps are usually too narrow, the least direct gap is only 1.07 eV, so the index and the figures that follow from it may be too large.", "A vibration at Γ is imaginary, at 36i cm⁻¹, so in LDA the crystal would distort, unless zero-point motion or heat holds it."]}}], "GGAs": [{"method": "BLYP", "program": "dft", "structure_from": "BLYP", "calculation": "the dielectric response", "qualified_as": {"refractive index": "of the electrons alone, at long wavelengths", "birefringence": "of the electrons alone, at long wavelengths; in size"}, "caution": "Some of these results are doubtful; see the notes after them.", "values": {"electronic permittivity": 4.52, "refractive index": 2.13, "birefringence": 1.61}, "details": {"electronic permittivity": "a mean over directions, with 1.44 along a, 4.24 along b and 7.89 along c of the calculated Cmce cell", "refractive index": "a mean over directions, with 1.2 along a, 2.06 along b and 2.81 along c of the calculated Cmce cell"}, "vCPU_hours": 0.96, "longest_run": "BLYP DFPT Γ-point phonons, permittivity and Born charges with their ground state (4 atoms, 60 k-points, 80-point k-mesh for the field's response in a reduced basis, cell with vacuum): 2.0 min on 16 vCPUs (AMD EPYC)", "notes_on_the_results": {"notes": ["In BLYP, whose gaps are usually too narrow, the least direct gap is only 1.06 eV, so the index and the figures that follow from it may be too large.", "A vibration at Γ is imaginary, at 37i cm⁻¹, so in BLYP the crystal would distort, unless zero-point motion or heat holds it."]}}, {"method": "PBE", "program": "dft", "structure_from": "PBE", "calculation": "the dielectric response", "qualified_as": {"refractive index": "of the electrons alone, at long wavelengths", "birefringence": "of the electrons alone, at long wavelengths; in size"}, "caution": "Some of these results are doubtful; see the notes after them.", "values": {"electronic permittivity": 9.86, "refractive index": 3.14, "birefringence": 2.73}, "details": {"electronic permittivity": "a mean over directions, with 2.4 along a, 8.87 along b and 18.3 along c of the calculated Cmce cell", "refractive index": "a mean over directions, with 1.55 along a, 2.98 along b and 4.28 along c of the calculated Cmce cell"}, "vCPU_hours": 0.49, "longest_run": "PBE DFPT Γ-point phonons, permittivity and Born charges with their ground state (4 atoms, 120 k-points, 2,160-point non-uniform k-mesh for the field's response in a reduced basis): 7.4 min on 4 vCPUs (AMD EPYC)", "notes_on_the_results": {"notes": ["In PBE, whose gaps are usually too narrow, the least direct gap is only 1.07 eV, so the index and the figures that follow from it may be too large.", "A vibration at Γ is imaginary, at 39i cm⁻¹, so in PBE the crystal would distort, unless zero-point motion or heat holds it."]}}, {"method": "PBEsol", "program": "dft", "structure_from": "PBEsol", "calculation": "the dielectric response", "qualified_as": {"refractive index": "of the electrons alone, at long wavelengths", "birefringence": "of the electrons alone, at long wavelengths; in size"}, "caution": "Some of these results are doubtful; see the notes after them.", "values": {"electronic permittivity": 16.8, "refractive index": 4.1, "birefringence": 3.78}, "details": {"electronic permittivity": "a mean over directions, with 3.43 along a, 15.3 along b and 31.7 along c of the calculated Cmce cell", "refractive index": "a mean over directions, with 1.85 along a, 3.91 along b and 5.63 along c of the calculated Cmce cell"}, "vCPU_hours": 0.79, "longest_run": "PBEsol DFPT Γ-point phonons, permittivity and Born charges with their ground state (4 atoms, 144 k-points, 288-point k-mesh for the field's response in a reduced basis): 9.6 min on 4 vCPUs (AMD EPYC)", "notes_on_the_results": {"notes": ["In PBEsol, whose gaps are usually too narrow, the least direct gap is only 1.05 eV, so the index and the figures that follow from it may be too large.", "A vibration at Γ is imaginary, at 37i cm⁻¹, so in PBEsol the crystal would distort, unless zero-point motion or heat holds it."]}}, {"method": "revPBE", "program": "dft", "structure_from": "revPBE", "calculation": "the dielectric response", "qualified_as": {"refractive index": "of the electrons alone, at long wavelengths", "birefringence": "of the electrons alone, at long wavelengths; in size"}, "caution": "Some of these results are doubtful; see the notes after them.", "values": {"electronic permittivity": 5.46, "refractive index": 2.34, "birefringence": 1.8}, "details": {"electronic permittivity": "a mean over directions, with 1.7 along a, 5.07 along b and 9.62 along c of the calculated Cmce cell", "refractive index": "a mean over directions, with 1.3 along a, 2.25 along b and 3.1 along c of the calculated Cmce cell"}, "vCPU_hours": 0.27, "longest_run": "revPBE DFPT Γ-point phonons, permittivity and Born charges with their ground state (4 atoms, 80 k-points, 320-point k-mesh for the field's response in a reduced basis): 4.1 min on 4 vCPUs (AMD EPYC)", "notes_on_the_results": {"notes": ["In revPBE, whose gaps are usually too narrow, the least direct gap is only 1.19 eV, so the index and the figures that follow from it may be too large.", "A vibration at Γ is imaginary, at 41i cm⁻¹, so in revPBE the crystal would distort, unless zero-point motion or heat holds it."]}}, {"method": "RPBE", "program": "dft", "structure_from": "RPBE", "calculation": "the dielectric response", "qualified_as": {"refractive index": "of the electrons alone, at long wavelengths", "birefringence": "of the electrons alone, at long wavelengths; in size"}, "caution": "Some of these results are doubtful; see the notes after them.", "values": {"electronic permittivity": 5.6, "refractive index": 2.37, "birefringence": 1.75}, "details": {"electronic permittivity": "a mean over directions, with 1.87 along a, 5.19 along b and 9.74 along c of the calculated Cmce cell", "refractive index": "a mean over directions, with 1.37 along a, 2.28 along b and 3.12 along c of the calculated Cmce cell"}, "vCPU_hours": 0.77, "longest_run": "RPBE DFPT Γ-point phonons, permittivity and Born charges with their ground state (4 atoms, 108 k-points, 720-point k-mesh for the field's response in a reduced basis): 2.9 min on 16 vCPUs (AMD EPYC)", "notes_on_the_results": {"notes": ["In RPBE, whose gaps are usually too narrow, the least direct gap is only 1.22 eV, so the index and the figures that follow from it may be too large.", "A vibration at Γ is imaginary, at 41i cm⁻¹, so in RPBE the crystal would distort, unless zero-point motion or heat holds it."]}}], "GGAs with dispersion forces": [{"method": "PBE+D3", "program": "dft", "structure_from": "PBE+D3", "calculation": "the dielectric response", "qualified_as": {"refractive index": "of the electrons alone, at long wavelengths", "birefringence": "of the electrons alone, at long wavelengths; in size"}, "caution": "Some of these results are doubtful; see the notes after them.", "values": {"electronic permittivity": 15.1, "refractive index": 3.89, "birefringence": 3.45}, "details": {"electronic permittivity": "a mean over directions, with 3.45 along a, 13.7 along b and 28.2 along c of the calculated Cmce cell", "refractive index": "a mean over directions, with 1.86 along a, 3.7 along b and 5.31 along c of the calculated Cmce cell"}, "vCPU_hours": 1.5, "longest_run": "PBE+D3 DFPT Γ-point phonons, permittivity and Born charges with their ground state (4 atoms, 180 k-points, 320-point k-mesh for the field's response in a reduced basis): 5.0 min on 16 vCPUs (Intel Xeon)", "notes_on_the_results": {"notes": ["In PBE+D3, whose gaps are usually too narrow, the least direct gap is only 1.13 eV, so the index and the figures that follow from it may be too large.", "A vibration at Γ is imaginary, at 37i cm⁻¹, so in PBE+D3 the crystal would distort, unless zero-point motion or heat holds it."]}}, {"method": "revPBE+D3", "program": "dft", "structure_from": "revPBE+D3", "calculation": "the dielectric response", "qualified_as": {"refractive index": "of the electrons alone, at long wavelengths", "birefringence": "of the electrons alone, at long wavelengths; in size"}, "caution": "Some of these results are doubtful; see the notes after them.", "values": {"electronic permittivity": 14.9, "refractive index": 3.86, "birefringence": 3.38}, "details": {"electronic permittivity": "a mean over directions, with 3.58 along a, 13.4 along b and 27.8 along c of the calculated Cmce cell", "refractive index": "a mean over directions, with 1.89 along a, 3.66 along b and 5.27 along c of the calculated Cmce cell"}, "vCPU_hours": 0.56, "longest_run": "revPBE+D3 DFPT Γ-point phonons, permittivity and Born charges with their ground state (4 atoms, 180 k-points, 320-point k-mesh for the field's response in a reduced basis): 4.9 min on 4 vCPUs (AMD EPYC)", "notes_on_the_results": {"notes": ["In revPBE+D3, whose gaps are usually too narrow, the least direct gap is only 1.17 eV, so the index and the figures that follow from it may be too large.", "A vibration at Γ is imaginary, at 36i cm⁻¹, so in revPBE+D3 the crystal would distort, unless zero-point motion or heat holds it."]}}], "meta-GGAs": [{"method": "r²SCAN", "program": "dft", "structure_from": "r²SCAN+rVV10", "calculation": "the dielectric response", "qualified_as": {"refractive index": "of the electrons alone, at long wavelengths", "birefringence": "of the electrons alone, at long wavelengths; in size"}, "caution": "Some of these results are doubtful; see the notes after them.", "values": {"electronic permittivity": 10.8, "refractive index": 3.29, "birefringence": 2.64}, "details": {"electronic permittivity": "a mean over directions, with 3.23 along a, 9.53 along b and 19.7 along c of the calculated Cmce cell", "refractive index": "a mean over directions, with 1.8 along a, 3.09 along b and 4.44 along c of the calculated Cmce cell"}, "vCPU_hours": 0.94, "longest_run": "r²SCAN DFPT permittivity and Born charges with their ground state (4 atoms, 180 k-points, 320-point k-mesh for the field's response in a reduced basis): 93 s on 16 vCPUs (AMD EPYC)", "notes_on_the_results": {"notes": ["In r²SCAN, whose gaps are usually too narrow, the least direct gap is only 1.33 eV, so the index and the figures that follow from it may be too large.", "A vibration at Γ is imaginary, at 34i cm⁻¹, so in r²SCAN+rVV10 the crystal would distort, unless zero-point motion or heat holds it."]}}, {"method": "r²SCAN", "program": "dft", "structure_from": "r²SCAN", "calculation": "the dielectric response", "qualified_as": {"refractive index": "of the electrons alone, at long wavelengths", "birefringence": "of the electrons alone, at long wavelengths; in size"}, "caution": "Some of these results are doubtful; see the notes after them.", "values": {"electronic permittivity": 9.02, "refractive index": 3.0, "birefringence": 2.32}, "details": {"electronic permittivity": "a mean over directions, with 2.91 along a, 7.95 along b and 16.2 along c of the calculated Cmce cell", "refractive index": "a mean over directions, with 1.71 along a, 2.82 along b and 4.02 along c of the calculated Cmce cell"}, "vCPU_hours": 1.1, "longest_run": "r²SCAN DFPT Γ-point phonons, permittivity and Born charges with their ground state (4 atoms, 120 k-points, 720-point non-uniform k-mesh for the field's response in a reduced basis): 4.0 min on 16 vCPUs (AMD EPYC)", "notes_on_the_results": {"notes": ["In r²SCAN, whose gaps are usually too narrow, the least direct gap is only 1.32 eV, so the index and the figures that follow from it may be too large.", "A vibration at Γ is imaginary, at 34i cm⁻¹, so in r²SCAN the crystal would distort, unless zero-point motion or heat holds it."]}}, {"method": "r²SCAN", "program": "dft", "structure_from": "r²SCAN+D4", "calculation": "the dielectric response", "qualified_as": {"refractive index": "of the electrons alone, at long wavelengths", "birefringence": "of the electrons alone, at long wavelengths; in size"}, "caution": "Some of these results are doubtful; see the notes after them.", "values": {"electronic permittivity": 9.9, "refractive index": 3.15, "birefringence": 2.47}, "details": {"electronic permittivity": "a mean over directions, with 3.08 along a, 8.73 along b and 17.9 along c of the calculated Cmce cell", "refractive index": "a mean over directions, with 1.76 along a, 2.95 along b and 4.23 along c of the calculated Cmce cell"}, "vCPU_hours": 2.7, "longest_run": "r²SCAN DFPT permittivity and Born charges with their ground state (4 atoms, 144 k-points, 2,112-point k-mesh for the field's response in a reduced basis): 9.2 min on 16 vCPUs (AMD EPYC)", "notes_on_the_results": {"notes": ["In r²SCAN, whose gaps are usually too narrow, the least direct gap is only 1.34 eV, so the index and the figures that follow from it may be too large.", "A vibration at Γ is imaginary, at 34i cm⁻¹, so in r²SCAN+D4 the crystal would distort, unless zero-point motion or heat holds it."]}}, {"method": "r²SCAN+D3", "program": "dft", "structure_from": "r²SCAN+D3", "calculation": "the dielectric response", "qualified_as": {"refractive index": "of the electrons alone, at long wavelengths", "birefringence": "of the electrons alone, at long wavelengths; in size"}, "caution": "Some of these results are doubtful; see the notes after them.", "values": {"electronic permittivity": 10.2, "refractive index": 3.19, "birefringence": 2.52}, "details": {"electronic permittivity": "a mean over directions, with 3.13 along a, 8.96 along b and 18.4 along c of the calculated Cmce cell", "refractive index": "a mean over directions, with 1.77 along a, 2.99 along b and 4.29 along c of the calculated Cmce cell"}, "vCPU_hours": 1.6, "longest_run": "r²SCAN+D3 DFPT Γ-point phonons, permittivity and Born charges with their ground state (4 atoms, 180 k-points, 320-point k-mesh for the field's response in a reduced basis): 3.3 min on 16 vCPUs (AMD EPYC)", "notes_on_the_results": {"notes": ["In r²SCAN+D3, whose gaps are usually too narrow, the least direct gap is only 1.34 eV, so the index and the figures that follow from it may be too large.", "A vibration at Γ is imaginary, at 34i cm⁻¹, so in r²SCAN+D3 the crystal would distort, unless zero-point motion or heat holds it."]}}], "hybrid functionals": [{"method": "B3LYP", "program": "dft", "structure_from": "B3LYP", "calculation": "the dielectric response", "qualified_as": {"refractive index": "of the electrons alone, at long wavelengths", "birefringence": "of the electrons alone, at long wavelengths; in size"}, "caution": "Some of these results are doubtful; see the notes after them.", "values": {"electronic permittivity": 3.13, "refractive index": 1.77, "birefringence": 1.0}, "details": {"electronic permittivity": "a mean over directions, with 1.5 along a, 2.96 along b and 4.94 along c of the calculated Cmce cell", "refractive index": "a mean over directions, with 1.22 along a, 1.72 along b and 2.22 along c of the calculated Cmce cell"}, "vCPU_hours": 11, "longest_run": "B3LYP DFPT permittivity and Born charges with their ground state (4 atoms, 24 k-points): 9.4 min on 32 vCPUs (Intel Xeon)", "notes_on_the_results": {"notes": ["A vibration at Γ is imaginary, at 20i cm⁻¹, so in B3LYP the crystal would distort, unless zero-point motion or heat holds it."]}}, {"method": "HSE06", "program": "dft", "structure_from": "HSE06", "calculation": "the dielectric response", "qualified_as": {"refractive index": "of the electrons alone, at long wavelengths", "birefringence": "of the electrons alone, at long wavelengths; in size"}, "caution": "Some of these results are doubtful; see the notes after them.", "values": {"electronic permittivity": 5.97, "refractive index": 2.44, "birefringence": 1.59}, "details": {"electronic permittivity": "a mean over directions, with 2.51 along a, 5.32 along b and 10.1 along c of the calculated Cmce cell", "refractive index": "a mean over directions, with 1.58 along a, 2.31 along b and 3.18 along c of the calculated Cmce cell"}, "vCPU_hours": 8.9, "longest_run": "HSE06 DFPT permittivity and Born charges with their ground state (4 atoms, 48 k-points): 16 min on 16 vCPUs (AMD EPYC)", "notes_on_the_results": {"notes": ["A vibration at Γ is imaginary, at 25i cm⁻¹, so in HSE06 the crystal would distort, unless zero-point motion or heat holds it."]}}, {"method": "HSE06+D3", "program": "dft", "structure_from": "HSE06+D3", "calculation": "the dielectric response", "qualified_as": {"refractive index": "of the electrons alone, at long wavelengths", "birefringence": "of the electrons alone, at long wavelengths; in size"}, "caution": "Some of these results are doubtful; see the notes after them.", "values": {"electronic permittivity": 8.46, "refractive index": 2.91, "birefringence": 1.98}, "details": {"electronic permittivity": "a mean over directions, with 3.34 along a, 7.51 along b and 14.5 along c of the calculated Cmce cell", "refractive index": "a mean over directions, with 1.83 along a, 2.74 along b and 3.81 along c of the calculated Cmce cell"}, "vCPU_hours": 4.5, "longest_run": "HSE06 DFPT permittivity and Born charges with their ground state (4 atoms, 75 k-points, 864-point k-mesh for the field's response in a reduced basis, 18-point k-mesh for the exact exchange in that response): 8.7 min on 16 vCPUs (AMD EPYC)", "notes_on_the_results": {"notes": ["A vibration at Γ is imaginary, at 22i cm⁻¹, so in HSE06+D3 the crystal would distort, unless zero-point motion or heat holds it."]}}, {"method": "HSEsol", "program": "dft", "structure_from": "HSEsol", "calculation": "the dielectric response", "qualified_as": {"refractive index": "of the electrons alone, at long wavelengths", "birefringence": "of the electrons alone, at long wavelengths; in size"}, "caution": "Some of these results are doubtful; see the notes after them.", "values": {"electronic permittivity": 8.18, "refractive index": 2.86, "birefringence": 2.01}, "details": {"electronic permittivity": "a mean over directions, with 3.11 along a, 7.21 along b and 14.2 along c of the calculated Cmce cell", "refractive index": "a mean over directions, with 1.76 along a, 2.68 along b and 3.77 along c of the calculated Cmce cell"}, "vCPU_hours": 7.2, "longest_run": "HSEsol DFPT permittivity and Born charges with their ground state (4 atoms, 75 k-points, 1,176-point k-mesh for the field's response in a reduced basis, 18-point k-mesh for the exact exchange in that response): 7.7 min on 32 vCPUs (Intel Xeon)", "notes_on_the_results": {"notes": ["A vibration at Γ is imaginary, at 23i cm⁻¹, so in HSEsol the crystal would distort, unless zero-point motion or heat holds it."]}}, {"method": "PBE0", "program": "dft", "structure_from": "PBE0", "calculation": "the dielectric response", "qualified_as": {"refractive index": "of the electrons alone, at long wavelengths", "birefringence": "of the electrons alone, at long wavelengths; in size"}, "caution": "Some of these results are doubtful; see the notes after them.", "values": {"electronic permittivity": 5.62, "refractive index": 2.37, "birefringence": 1.46}, "details": {"electronic permittivity": "a mean over directions, with 2.53 along a, 5.02 along b and 9.31 along c of the calculated Cmce cell", "refractive index": "a mean over directions, with 1.59 along a, 2.24 along b and 3.05 along c of the calculated Cmce cell"}, "vCPU_hours": 5.2, "longest_run": "PBE0 DFPT permittivity and Born charges with their ground state (4 atoms, 48 k-points): 5.7 min on 16 vCPUs (AMD EPYC)", "notes_on_the_results": {"notes": ["A vibration at Γ is imaginary, at 21i cm⁻¹, so in PBE0 the crystal would distort, unless zero-point motion or heat holds it."]}}, {"method": "r²SCAN+rVV10 with independent particles and HSE06's gap", "program": "dft", "structure_from": "r²SCAN+rVV10", "calculation": "an absorption spectrum", "qualified_as": {"electronic permittivity": "a mean over directions", "refractive index": "at long wavelengths; a mean over directions", "birefringence": "at long wavelengths; in size"}, "values": {"electronic permittivity": 9.85, "refractive index": 3.14, "birefringence": 2.17}, "vCPU_hours": 0.63, "longest_run": "r²SCAN+rVV10 single point with independent-particle optics (4 atoms, 96 k-points, 28 empty bands): 3.3 min on 4 vCPUs (AMD EPYC)"}, {"method": "r²SCAN0", "program": "dft", "structure_from": "r²SCAN0", "calculation": "the dielectric response", "qualified_as": {"refractive index": "of the electrons alone, at long wavelengths", "birefringence": "of the electrons alone, at long wavelengths; in size"}, "caution": "Some of these results are doubtful; see the notes after them.", "values": {"electronic permittivity": 5.68, "refractive index": 2.38, "birefringence": 1.35}, "details": {"electronic permittivity": "a mean over directions, with 2.82 along a, 5.06 along b and 9.15 along c of the calculated Cmce cell", "refractive index": "a mean over directions, with 1.68 along a, 2.25 along b and 3.02 along c of the calculated Cmce cell"}, "vCPU_hours": 9.8, "longest_run": "r²SCAN0 DFPT Γ-point phonons with their ground state (4 atoms, 144 k-points): 14 min on 32 vCPUs (Intel Xeon)", "notes_on_the_results": {"notes": ["The static permittivity is too unsure to count as a result. A polar vibration, at 7i cm⁻¹, is too near zero to tell whether the crystal would distort, since for such a vibration a real frequency under 20 cm⁻¹ can't be told from an imaginary one."]}}, {"method": "r²SCANh", "program": "dft", "structure_from": "r²SCANh", "calculation": "the dielectric response", "qualified_as": {"refractive index": "of the electrons alone, at long wavelengths", "birefringence": "of the electrons alone, at long wavelengths; in size"}, "caution": "Some of these results are doubtful; see the notes after them.", "values": {"electronic permittivity": 7.21, "refractive index": 2.68, "birefringence": 1.83}, "details": {"electronic permittivity": "a mean over directions, with 2.86 along a, 6.35 along b and 12.4 along c of the calculated Cmce cell", "refractive index": "a mean over directions, with 1.69 along a, 2.52 along b and 3.52 along c of the calculated Cmce cell"}, "vCPU_hours": 4.6, "longest_run": "r²SCANh DFPT Γ-point phonons with their ground state (4 atoms, 144 k-points): 4.7 min on 32 vCPUs (AMD EPYC)", "notes_on_the_results": {"notes": ["A vibration at Γ is imaginary, at 25i cm⁻¹, so in r²SCANh the crystal would distort, unless zero-point motion or heat holds it."]}}]}, "without_a_value": [{"methods": ["a repeat of the dielectric response, on r²SCAN+rVV10"], "why": "It ran, and gave no value of this that we count. Its report says: The second code's response to finite fields didn't converge."}], "notes_on_the_results": {"notes_on_several_methods": [{"methods": ["LDA", "BLYP", "PBE", "PBEsol", "revPBE", "RPBE", "PBE+D3", "revPBE+D3", "r²SCAN", "r²SCAN+D3", "B3LYP", "HSE06", "HSE06+D3", "HSEsol", "PBE0", "r²SCANh"], "note": "The static permittivity is too unsure to count as a result."}, {"methods": ["BLYP", "PBE", "revPBE", "RPBE", "B3LYP"], "note": "Its relaxation moved far from the starting structure, so its bonding may differ from the real crystal's."}, {"methods": ["BLYP", "PBE", "revPBE", "RPBE", "B3LYP"], "note": "Its layers, chains or molecules are all but unbound in this functional, so its volume probably depends on where the relaxation stopped."}, {"methods": ["B3LYP", "HSE06", "PBE0", "r²SCAN0", "r²SCANh"], "note": "The field's k-mesh was a little too coarse. So the response is corrected by two thirds of the change that r²SCAN shows from that mesh to a converged one, since HSE06's electronic permittivity changed by about that share in our tests."}]}}